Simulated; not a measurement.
{"formula": "Ba2AgSi3", "space_group": "Fddd", "property": "Seebeck coefficient against doping and temperature", "of": {"carriers": "electrons"}, "method": {"name": "Boltzmann equation at a constant relaxation time, on HSE06's bands with spin–orbit coupling, as our own script fitted them to its levels and r²SCAN's", "program": "The DFT code and BoltzTraP2 26.3.1", "known_error": "In our tests on five undoped semimetals at 300 K, it had the wrong sign in two, and missed the measured coefficients by 8 to 79 μV/K, while it gave another, Fe₂VAl, a false gap of about 1 eV. In later tests with the DFT code on ScAs and WSi₂, whose bands overlap by over 1 eV, it had the right signs, and missed their small coefficients by up to 7 μV/K. In our tests on 16 doped crystals with gaps under 1 eV in r²SCAN, it missed 66 measured coefficients by 20 μV/K in the median, and nine in ten by under 70."}, "notes": ["BoltzTraP2 interpolated the bands from 155 k-points that symmetry leaves distinct, and misses further points near the edges by about 5 meV.", "Each mass is that of one parabolic band with as many electrons and the same conductivity or Seebeck coefficient. Those are of the electrons alone, and count the undoped crystal's own among them.", "The values without an axis are for grains of all orientations side by side.", "While one sign of carrier conducts, the coefficient depends on how the relaxation time changes with energy, and not on its length. The second set of values has scattering in proportion to the density of states, which in doped crystals missed measurements by more, nearly always falling short, and sometimes had the wrong sign.", "Doping only moves the Fermi level in the static crystal's bands, which is crude at 10²¹ per cm³. Phonon drag and polarons are left out, and whether the crystal can be so doped or so heated isn't calculated.", "The remaining notes are on the crystal's structure and ground state.", "In an intermetallic compound, boride, carbide or silicide of a transition metal, the gap in r²SCAN can be too wide as well as too narrow."], "caution": "Some of these results are doubtful; see the notes after them.", "structure": {"origin_choice": 2, "cell": {"a": 8.615, "b": 14.934, "c": 19.893}, "sites": [["Ba", "16g", 0.125, 0.125, 0.0006], ["Ba", "16g", 0.125, 0.125, 0.5004], ["Ag", "16f", 0.125, 0.292, 0.125], ["Si", "16f", 0.125, 0.4653, 0.125], ["Si", "32h", 0.114, 0.2953, 0.878]], "relaxed_in": "r²SCAN", "starting_structure": "a measured one from the Crystallography Open Database"}, "values": {"net_doping_per_cm3": [1e+18, 1e+19, 1e+20, 1e+21], "seebeck_coefficient_microvolt_per_K": {"300 K": [-98, -272, -144, -52], "600 K": [-45, -87, -209, -106], "900 K": [-68, -77, -150, -141]}, "seebeck_coefficient_with_scattering_by_density_of_states_microvolt_per_K": {"300 K": [-256, -209, -65, -7], "600 K": [-119, -132, -126, -34], "900 K": [-73, -77, -104, -65]}, "seebeck_coefficient_by_axis_microvolt_per_K": {"a": {"300 K": [-142, -285, -153, -60], "600 K": [-116, -153, -234, -115], "900 K": [-140, -148, -202, -150]}, "b": {"300 K": [-191, -282, -151, -53], "600 K": [-89, -129, -221, -108], "900 K": [-89, -98, -167, -142]}, "c": {"300 K": [60, -236, -118, -15], "600 K": [101, 63, -128, -60], "900 K": [76, 69, -7, -106]}}, "conductivity_over_relaxation_time_1e18_per_ohm_m_s": {"300 K": [0.12, 0.36, 3.4, 27], "600 K": [1.5, 1.5, 3.4, 25], "900 K": [4.4, 4.4, 5.3, 24]}, "conductivity_over_relaxation_time_by_axis_1e18_per_ohm_m_s": {"a": {"300 K": [0.096, 0.32, 3.2, 31], "600 K": [1.3, 1.4, 3.4, 29], "900 K": [4.0, 4.1, 5.3, 28]}, "b": {"300 K": [0.14, 0.51, 4.8, 41], "600 K": [1.9, 2.1, 5.0, 39], "900 K": [6.1, 6.2, 7.6, 36]}, "c": {"300 K": [0.11, 0.27, 2.1, 7.8], "600 K": [1.2, 1.2, 1.8, 7.3], "900 K": [2.9, 2.9, 2.8, 6.9]}}, "undoped_seebeck_coefficient_microvolt_per_K": {"300 K": 12, "600 K": -41, "900 K": -66}, "undoped_seebeck_coefficient_with_scattering_by_density_of_states_microvolt_per_K": {"300 K": -226, "600 K": -117, "900 K": -72}, "undoped_seebeck_coefficient_by_axis_microvolt_per_K": {"a": {"300 K": -37, "600 K": -112, "900 K": -139}, "b": {"300 K": -98, "600 K": -85, "900 K": -88}, "c": {"300 K": 170, "600 K": 105, "900 K": 77}}, "undoped_conductivity_over_relaxation_time_1e18_per_ohm_m_s": {"300 K": 0.11, "600 K": 1.5, "900 K": 4.4}, "undoped_conductivity_over_relaxation_time_by_axis_1e18_per_ohm_m_s": {"a": {"300 K": 0.089, "600 K": 1.3, "900 K": 4.0}, "b": {"300 K": 0.13, "600 K": 1.9, "900 K": 6.1}, "c": {"300 K": 0.11, "600 K": 1.2, "900 K": 2.9}}, "undoped_carriers_of_each_sign_per_cm3": {"300 K": 1.7e+18, "600 K": 2.7e+19, "900 K": 9.6e+19}, "fermi_level_above_the_conduction_band_bottom_eV": {"300 K": [-0.05, -0.01, 0.08, 0.25], "600 K": [-0.05, -0.04, 0.03, 0.23], "900 K": [-0.04, -0.04, 0.0, 0.2]}, "conductivity_mass_in_electron_masses": {"300 K": [0.8, 0.81, 0.84, 1.1], "600 K": [0.89, 0.89, 0.91, 1.1], "900 K": [1.0, 1.0, 1.0, 1.2]}, "seebeck_mass_in_electron_masses": {"300 K": [0.95, 0.97, 1.2, 1.8], "600 K": [1.4, 1.4, 1.5, 1.9], "900 K": [1.7, 1.7, 1.7, 1.9]}, "highest_power_factor_over_relaxation_time_1e10_W_per_m_K2_s": {"300 K": 9.0, "600 K": 28, "900 K": 47}, "doping_at_that_power_factor_per_cm3": {"300 K": 3e+20, "600 K": 1e+21, "900 K": 1e+21}, "seebeck_coefficient_at_that_power_factor_microvolt_per_K": {"300 K": -96, "600 K": -106, "900 K": -141}, "with_a_coefficient_of_at_least_100_microvolt_per_K": {"highest_power_factor_over_relaxation_time_1e10_W_per_m_K2_s": {"300 K": 8.9}, "doping_at_that_power_factor_per_cm3": {"300 K": 3e+20}, "seebeck_coefficient_at_that_power_factor_microvolt_per_K": {"300 K": -102}}, "gap_of_these_bands_eV": 0.17}, "ground_state": {"method": "r²SCAN", "program": "dft", "energy_above_hull_meV_per_atom": 0, "magnetic_order": "none"}, "notes_on_the_results": {"notes": ["The bands are r²SCAN's, corrected by a fit to HSE06's own levels at 46 k-points. Near the edges the fit misses a point that is left out of it by about 9 meV, on average.", "The bands have a gap of 0.17 eV, against a gap of 0.09 eV in r²SCAN with spin–orbit coupling. HSE06 was made self-consistent on a thin k-mesh, which can widen a narrow gap by about 0.05 eV.", "Within 0.3 eV of their bottom, the conduction bands have minima at Γ (one valley) and at Γ (one valley, 0.17 eV higher). Near the conduction band's bottom the fit misses one of HSE06's own levels by 31 meV, so a valley there may be only the fit's, and the electrons' masses and coefficients may be well off.", "The undoped crystal's own electrons and holes change the coefficient by 10 μV/K or more up to 10¹⁹ per cm³ at 300 K, up to 10²⁰ at 600 K and up to 10²⁰ at 900 K, and the second set's often at heavier doping and lower temperature too. Those values hang on the gap, and on giving electrons and holes the same relaxation time.", "The undoped values hang on the gap, and the coefficient above all on the assumption that electrons and holes have the same relaxation time. At 300 K the two sets disagree even in its sign, so the bands alone don't settle it.", "The highest power factor is sought among the dopings of 10¹⁷ to 10²¹ per cm³ that give the coefficient the carriers' own sign, and leave the Fermi level within 0.5 eV of the gap. At 600 and 900 K it is still rising at one of those limits. At 300 K its coefficient is under 100 μV/K in size, so the carriers' own conduction of heat would leave a poor thermoelectric.", "The remaining notes are on the crystal's structure and ground state.", "Learned potentials relaxed some other structures of this formula and put them higher, and DFT didn't calculate them, so one may still be lower."]}, "run_times": {"this_property": ["r²SCAN+SOC single point with band energies, 7 runs (24 atoms, 32 k-points): from 25 s (bands at 4 k-points) to 85 s (bands at 62 k-points) on 16 vCPUs (AMD EPYC), summing to 6.2 min.", "Gaussian-process model of a hybrid's correction to the bands, 4 runs: 1 to 2 s each on 4 vCPUs (Intel Xeon), summing to 5 s.", "HSE06+SOC single point with band energies, 7 runs (24 atoms, 9 k-points, bands at 6 k-points, light settings): 84 s to 2.1 min each on 32 vCPUs (AMD EPYC), summing to 12 min.", "BoltzTraP2, band interpolation and Boltzmann transport (24 atoms, 15 bands, 155 irreducible k-points): 3 s on 4 vCPUs (Intel Xeon).", "BoltzTraP2, band interpolation and search for valleys (24 atoms, 15 bands, 155 irreducible k-points): 2 s on 4 vCPUs (Intel Xeon).", "Together these used 7.8 vCPU-hours."]}}